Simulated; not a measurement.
{"formula": "Nb2AlC", "space_group": "P6_3/mmc", "property": "dilute substitutional solute", "of": {"solute": "Bi"}, "method": {"name": "r²SCAN supercell, relaxed in a fixed cell and corrected for its strain", "program": "dft", "known_error": "In pure non-magnetic metals, plain r²SCAN missed 22 measured heats of solution by 0.13 eV on average and up to 0.5, 32 changes of volume by 0.6 Å³ and up to 3.8, with transition metals' the worst, and 18 bindings with a vacancy by 0.07 eV and up to 0.2, and all three heats at saturation were 0.3 to 0.7 eV too high; no compound was checked."}, "notes": ["One atom of Bi took the place of one of Al or Nb or C in a supercell of 72 atoms that repeats every 9.3 Å, and the atoms were relaxed in the fixed cell. Each of three unlike sites was calculated.", "Only the kinds of vacancy beside the solute were calculated, and the host's commonest may be another."], "structure": {"cell": {"a": 3.104, "c": 13.954}, "sites": [["Nb", "4f", "1/3", "2/3", 0.5894], ["Al", "2c", "1/3", "2/3", 0.25], ["C", "2a", 0, 0, 0]], "relaxed_in": "r²SCAN", "starting_structure": "a calculated one from the Materials Project"}, "values": {"replaces": "Al", "heat_of_solution_from_its_element_eV": 0.89, "chemical_potential_of_the_replaced_atom_for_that_heat_from_its_element_eV": -0.49, "heat_of_solution_at_saturation_eV": 0.89, "change_of_volume_Å3_per_solute_atom": 8.3, "strongest_binding_with_a_neighbouring_vacancy_that_is_not_rare_at_that_chemical_potential_eV": 0.67, "that_vacancy_is_of": "Al"}, "ground_state": {"method": "r²SCAN", "program": "dft", "energy_above_hull_meV_per_atom": 1, "magnetic_order": "none"}, "notes_on_the_results": {"notes": ["Its heat of solution on Al is 0.89 eV, counted from rhombohedral Bi (space group R-3m). That is for the growth of the host that favours the solute most, with a chemical potential, counted from the element at 0 K, of −0.49 eV for Al, in equilibrium with solid NbAl₃ from the Materials Project, solid Nb₆C₅ from the Materials Project and solid Nb₃Al₂C from the Materials Project. The heat would be 4.48 eV on Nb and 8.70 eV on C, in the growth that favours each. None of the compounds of Bi that were calculated would form first in that growth, so the heat at saturation is the same. The higher the heat at saturation, the less dissolves.", "With the Bi on Al, relaxing moves the nearest atoms: 6 Nb by 0.04 Å outwards; 6 Al by 0.11 Å outwards. The Bi stays on the site, and as nearest neighbours has 6 Nb at 2.91 Å and 6 Al at 3.22 Å. By the cell's stress and the host's bulk modulus, each atom of Bi would swell the crystal by 8.3 Å³, or 57% of a mean atom's volume. For the fixed cell's strain, 0.03 eV has been taken off its energy there. This state has no moments, and no run started with one on the solute.", "On Nb the Bi would change the volume by +10.0 Å³, ends 0.98 Å off the site, and has 3 Al at 2.74 Å, 3 C at 2.96 Å and 6 Nb at 3.24 Å. On C it would change the volume by +25.2 Å³, and has 6 Nb at 2.55 Å.", "Its binding energy with a vacancy of Al at 3.10 Å is 0.67 eV, so they attract. There the Bi, which is on Al, moves 0.19 Å towards the empty site. With other neighbours it is 0.93 eV for Nb at 2.87 Å. Each is counted from the solute and the vacancy in cells of their own, with every cell corrected for its strain. A lone vacancy takes 2.76 eV on Al and 3.54 eV on Nb, in the growth for which the heat of solution is given. A kind that takes over 0.3 eV more than the cheapest is rare, and its binding doesn't count.", "No site between the atoms was calculated. Each cell was relaxed again after the Bi, or a lone vacancy's neighbour, had been pushed 0.3 Å off its place, so that no symmetry could hold it. That gained no more than 0.02 eV. A lower form may still have been missed. Zero-point motion and the entropy of vibrations are left out."]}, "run_times": {"this_property": ["Choice of a supercell: 4 s on 16 vCPUs (AMD EPYC).", "r²SCAN single point (8 atoms, 2,205 k-points): 12 s on 4 vCPUs (AMD EPYC).", "r²SCAN single point, 2 runs (8 atoms, 2,205 k-points): 15 to 16 s each on 4 vCPUs (AMD EPYC).", "r²SCAN single point, 14 runs: from 33 s (71 atoms, 18 k-points, spin-polarised) to 3.9 min (71 atoms, 245 k-points) on 16 vCPUs (AMD EPYC), summing to 22 min.", "r²SCAN relaxation in a fixed cell, 21 runs (18 k-points): from 20 s (72 atoms, 4 steps) to 68 s (71 atoms, 5 steps) on 16 vCPUs (AMD EPYC), summing to 15 min.", "Together these used 9.8 vCPU-hours.", "Its runs, timed or not, include those on the perfect crystal, but not any shared ones behind its elements' energies and its competing phases."]}}